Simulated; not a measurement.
{"material": "amorphous Ta₈₀Nb₁₁Ba₉ oxide", "family": "optical oxide films and glasses", "design": {"base": "Ta", "second": "Ba", "second_percent": 9, "third": "Nb", "third_percent": 11, "fourth": null, "fourth_percent": 0}, "nominal_atomic_percent": {"Ba": 2.67, "Nb": 3.27, "O": 70.28, "Ta": 23.77}, "method": "One cell of this glass, which learned potentials quenched from the melt and DFT then relaxed. One cell's values scatter about the glass's. Springs kept the hot anions from pairing. So fast a quench leaves more disorder than a real glass has, and the composition may really crystallise or unmix. VASP then calculated the cells in r²SCAN+rVV10 at one k-point, without spin. A cell counts as relaxed if no force is over 0.15 eV/Å. A learned potential proposes how the ions follow a strain or a field, and directions in which it slides are pinned. That can leave one cell's modulus a fifth too high. The moduli are Voigt's averages, an upper bound. Neighbours are counted within 1.32 times the cation's usual distance to its three nearest anions, and their means are over the cations. The mean bond length averages each kind of bond's median. The formation energy is from the elements' crystals and molecules, whose runs had their own cutoff and k-meshes, with no correction. The electrons' responses are plain r²SCAN's. The spectrum is of independent electrons on a finer mesh, with the empty bands raised by HSE06's shift. Tauc's line is fitted where α is 30,000 to 200,000 per cm, and no gap is given where it ends well below the cells' lowest transitions. The index is at 633 nm, from ε∞ in a finite field, with that spectrum's dispersion.", "check_against_measurements": {"summary": "Against measurements on dense films and bulk glasses of oxides and oxynitrides, this method's mean error, and its root-mean-square error in a change, were: density 1% low and 5% (45 cases); Young's modulus 18% low and 21% (29 cases); index 1% high and 3% (34 cases); dielectric constant κ 3% low and 37% (76 cases); Tauc gap 13% low and 23% (31 cases, and 1 with no value). Over amorphous materials of all sorts, they were 1% high and 2% for 50 bond lengths, and 1% high and 13% for 53 coordination numbers. No formation energy or thermal conductivity was compared.", "properties": {"density": {"bar": "met", "least_change_taken_as_resolved": "12%"}, "Young's modulus": {"bar": "missed, with an error in a change of 21% (23% among films), against a bar of 11% and 64% for predicting no change", "least_change_taken_as_resolved": "26%"}, "refractive index": {"bar": "missed, with an error in a change of 4.1% among films, against a bar of 3.5% and 19% for predicting no change", "least_change_taken_as_resolved": "7%"}, "dielectric constant κ": {"bar": "missed, with an error in a change of 37% (45% among films), against a bar of 15% and 90% for predicting no change", "least_change_taken_as_resolved": "57%"}, "Tauc gap": {"bar": "missed, with an error in a change of 23%, against a bar of 9% and 39% for predicting no change", "least_change_taken_as_resolved": "26%"}, "mean bond length": {"bar": "missed, with an error in a change of 2.7% among films, against a bar of 2% and 22% for predicting no change", "least_change_taken_as_resolved": "4%"}, "mean coordination number": {"bar": "missed, with an error in a change of 13% (15% among films), against a bar of 10% and 69% for predicting no change", "least_change_taken_as_resolved": "17%"}}}, "atoms_in_the_cell": {"Ba": 3, "Nb": 3, "O": 68, "Ta": 23}, "density_g_per_cm3": 7.196, "youngs_modulus_gpa": 80.23, "mean_coordination": 6.0, "mean_bond_length_angstrom": 2.088, "formation_energy_ev_per_atom": -3.062, "static_dielectric_constant": 21.988, "refractive_index": 2.097, "tauc_gap_ev": 4.472, "bulk_modulus_gpa": 57.91, "shear_modulus_gpa": 31.609, "electronic_dielectric_constant": 4.214, "hse06_gap_between_levels_at_gamma_ev": 4.655, "failures": [], "structure_from_the_learned_potential": {"cubic_cell_side_angstrom": 11.138, "positions_angstrom": {"Ba": [[9.342, 10.311, 0.67], [9.501, 0.325, 5.913], [9.172, 5.104, 2.043]], "Nb": [[0.328, 6.908, 7.789], [3.679, 7.716, 4.121], [2.784, 9.401, 8.768]], "O": [[11.05, 2.458, 6.31], [11.065, 7.032, 5.73], [2.854, 1.215, 1.082], [8.518, 2.88, 5.466], [5.835, 1.067, 2.19], [6.636, 1.373, 8.436], [9.65, 7.973, 7.617], [4.863, 7.419, 2.695], [4.596, 10.703, 5.821], [2.132, 6.589, 6.754], [2.991, 6.073, 4.393], [3.385, 3.789, 2.351], [6.776, 1.133, 4.677], [2.466, 9.215, 4.867], [5.45, 9.684, 3.656], [0.402, 4.83, 6.953], [10.262, 6.012, 9.125], [0.815, 2.939, 8.923], [0.301, 0.668, 10.951], [2.669, 10.823, 9.964], [2.824, 6.294, 1.087], [1.577, 5.883, 9.086], [2.585, 1.596, 6.623], [7.219, 7.678, 6.144], [6.723, 4.971, 5.093], [7.039, 6.531, 8.726], [8.647, 1.615, 10.19], [3.113, 1.162, 3.953], [0.781, 6.134, 3.153], [8.885, 5.72, 6.468], [4.677, 2.864, 0.149], [8.84, 6.87, 3.901], [1.614, 8.9, 0.282], [3.578, 7.696, 8.93], [4.76, 9.898, 8.52], [4.953, 5.912, 7.066], [10.069, 8.374, 10.458], [10.424, 0.489, 8.348], [8.088, 6.633, 11.046], [10.55, 4.531, 4.607], [1.065, 8.424, 8.533], [4.416, 5.388, 9.883], [2.074, 4.093, 10.98], [4.897, 3.174, 4.785], [7.746, 9.616, 4.611], [5.827, 0.205, 10.591], [1.96, 3.8, 5.104], [2.325, 10.247, 7.233], [10.3, 9.173, 4.776], [8.793, 0.32, 2.889], [0.927, 10.699, 2.272], [5.616, 7.815, 0.03], [4.736, 8.014, 5.646], [6.986, 4.018, 7.588], [2.257, 8.316, 2.811], [7.374, 3.399, 2.841], [7.073, 4.158, 10.282], [0.908, 11.083, 4.851], [9.359, 3.137, 8.23], [7.007, 9.744, 1.625], [5.564, 5.319, 1.028], [3.03, 4.096, 7.722], [10.347, 3.53, 10.872], [0.129, 6.028, 0.546], [6.989, 10.284, 7.029], [4.036, 10.141, 1.127], [7.697, 9.312, 9.499], [10.949, 8.413, 2.306]], "Ta": [[3.764, 4.696, 0.59], [6.345, 6.015, 10.576], [2.773, 11.123, 5.571], [1.028, 5.637, 4.894], [1.198, 7.414, 1.404], [4.759, 1.112, 0.702], [3.405, 5.955, 8.138], [5.346, 8.879, 1.54], [6.811, 5.774, 6.805], [0.775, 9.487, 3.741], [6.049, 9.408, 5.588], [9.8, 3.977, 6.297], [9.113, 7.728, 5.402], [6.853, 3.116, 4.498], [0.451, 4.781, 10.314], [3.286, 2.99, 3.995], [1.562, 3.066, 7.158], [7.599, 2.89, 9.021], [1.805, 10.899, 0.574], [6.408, 10.596, 8.855], [10.468, 1.753, 9.601], [8.847, 7.649, 9.413], [7.088, 11.034, 3.256]]}}, "structure_relaxed_by_dft": {"cubic_cell_side_angstrom": 11.109, "positions_angstrom": {"Ba": [[9.381, 10.224, 0.72], [9.487, 0.338, 5.902], [9.215, 5.041, 2.07]], "Nb": [[0.314, 6.912, 7.744], [3.665, 7.665, 4.103], [2.78, 9.4, 8.809]], "O": [[11.01, 2.457, 6.308], [11.036, 7.037, 5.685], [2.849, 1.235, 1.158], [8.494, 2.88, 5.436], [5.818, 1.072, 2.163], [6.575, 1.367, 8.379], [9.617, 7.952, 7.59], [4.866, 7.39, 2.689], [4.596, 10.68, 5.824], [2.129, 6.574, 6.707], [2.969, 6.018, 4.364], [3.375, 3.783, 2.33], [6.743, 1.126, 4.673], [2.478, 9.196, 4.854], [5.439, 9.667, 3.641], [0.386, 4.835, 6.932], [10.2, 5.969, 9.071], [0.784, 2.956, 8.9], [0.314, 0.678, 10.932], [2.745, 10.879, 9.971], [2.802, 6.277, 1.07], [1.554, 5.898, 9.049], [2.596, 1.601, 6.627], [7.188, 7.663, 6.123], [6.702, 4.98, 5.061], [7.026, 6.512, 8.7], [8.606, 1.559, 10.137], [3.1, 1.155, 3.965], [0.755, 6.101, 3.102], [8.865, 5.728, 6.427], [4.641, 2.855, 0.095], [8.804, 6.879, 3.859], [1.638, 8.895, 0.246], [3.553, 7.685, 8.941], [4.756, 9.84, 8.501], [4.931, 5.884, 7.044], [10.085, 8.315, 10.427], [10.45, 0.462, 8.325], [8.07, 6.61, 11.021], [10.513, 4.505, 4.606], [1.056, 8.422, 8.468], [4.408, 5.393, 9.862], [2.044, 4.098, 10.933], [4.869, 3.174, 4.792], [7.737, 9.584, 4.586], [5.816, 0.177, 10.557], [1.944, 3.787, 5.126], [2.348, 10.246, 7.267], [10.271, 9.172, 4.754], [8.796, 0.362, 2.894], [0.91, 10.689, 2.275], [5.61, 7.796, 0.044], [4.718, 7.99, 5.628], [7.015, 4.009, 7.548], [2.235, 8.271, 2.808], [7.345, 3.377, 2.822], [7.047, 4.144, 10.247], [0.907, 11.049, 4.867], [9.333, 3.104, 8.215], [7.02, 9.715, 1.635], [5.545, 5.282, 1.042], [3.02, 4.082, 7.769], [10.292, 3.499, 10.866], [0.124, 6.006, 0.507], [7.006, 10.251, 7.007], [4.006, 10.115, 1.138], [7.698, 9.273, 9.482], [10.922, 8.398, 2.287]], "Ta": [[3.737, 4.662, 0.571], [6.312, 5.991, 10.57], [2.766, 11.087, 5.574], [0.998, 5.611, 4.86], [1.19, 7.38, 1.364], [4.732, 1.104, 0.678], [3.375, 5.953, 8.118], [5.341, 8.869, 1.553], [6.793, 5.774, 6.792], [0.779, 9.456, 3.73], [6.029, 9.389, 5.571], [9.745, 3.965, 6.33], [9.069, 7.737, 5.365], [6.822, 3.122, 4.486], [0.404, 4.746, 10.23], [3.264, 2.99, 3.986], [1.566, 3.07, 7.13], [7.559, 2.858, 9.004], [1.825, 10.885, 0.594], [6.404, 10.558, 8.828], [10.445, 1.732, 9.581], [8.818, 7.611, 9.399], [7.085, 11.027, 3.235]]}}, "run_times": ["melt and quench on the learned potential PET-MAD-S 1.6 (with VASP's single points, to correct its pressure), 6 runs (97 to 104 atoms): 6,712 to 7,752 s each on 4 vCPUs (AMD EPYC).", "r²SCAN+rVV10 relaxation in VASP, 6 runs (97 to 104 atoms): 1,043 to 2,399 s each on 16 vCPUs (AMD EPYC, Intel Xeon).", "r²SCAN response to a field in VASP, 4 runs (97 to 104 atoms): 2,099 to 3,284 s each on 16 vCPUs (AMD EPYC).", "r²SCAN response to a field in VASP (again, by damped steps, as the Born charges had missed their sum rule) (97 atoms): 3,897 s on 16 vCPUs (AMD EPYC).", "r²SCAN+rVV10 force constants in VASP, 4 runs (97 to 104 atoms): 842 to 926 s each on 16 vCPUs (AMD EPYC, Intel Xeon).", "r²SCAN+rVV10 elastic constants in VASP, 6 runs (97 to 104 atoms): 1,165 to 2,050 s each on 16 vCPUs (AMD EPYC, Intel Xeon).", "HSE06 levels in VASP, 4 runs (97 to 104 atoms): 397 to 438 s each on 16 vCPUs (AMD EPYC).", "r²SCAN optical spectrum in VASP, 4 runs (97 to 104 atoms): 789 to 1,595 s each on 16 vCPUs (AMD EPYC, Intel Xeon)."]}